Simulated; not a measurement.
{"series": "Core levels of the products of the adsorption of Mo(CO)6 on bare silicides and aluminides", "what_changes": "the compound", "about": "These values are gathered from the members' own records, and the series may have further members that aren't given here. A pair of members is compared in the methods that have both. The methods disagree on it if two put it in opposite orders, each by more than any stated margin, and it's otherwise too close to tell if one is within that margin. Signs are counted likewise. A percentage is null where the mean size is within the margin. Agreement between methods doesn't show that they're right.", "quantities": [{"quantity": "Mo 3d5/2 binding energy from the Fermi level, in eV", "methods_and_checks": ["Plane-wave PAW DFT in VASP 6.6.1, as the difference of total energies with and without a core hole, corrected on a surface for the hole's periodic images. Each functional takes the same structure, which r²SCAN+rVV10 in our DFT code relaxed, mostly from a learned potential's proposal. Each element's binding energies are tied to one measured line, so the functionals' agreement on their size shows little, and it's their changes between members that test them. The runs have a frozen core, and on our test molecules r²SCAN's 2p shifts of Al, Si, P and S were on average 6 to 7% larger than all-electron PySCF's, by up to 0.6 eV, and some metals' were off by as large a share or more. A small shift whose initial- and final-state parts nearly cancel can be off by a larger one. A member with unlike atoms of an element gives the sort that its note names. Unless the quantity names an element, that atom can be of another element from one member to the next, as the one that binds comes first. Outside metals each face has its own zero, its vacuum level, so a change of binding energy between faces includes that of their potentials, and spectra wouldn't show it as it stands. Members can differ in their site and coverage, and their own records have the known errors."], "members": [{"member": "bare C54-TiSi₂(001)", "note": "", "r²SCAN": 228.27, "RPBE": 228.24, "PBEsol": 228.18}, {"member": "bare CoSi₂(111), ending in a Si–Co–Si trilayer", "note": "", "r²SCAN": 228.06, "RPBE": 228.08, "PBEsol": 228.05}, {"member": "bare NiSi(010), in the setting Pnma, whose b is the shortest axis", "note": "", "r²SCAN": 228.12, "RPBE": 228.12, "PBEsol": 228.06}, {"member": "bare NiAl(110)", "note": "", "r²SCAN": 228.25, "RPBE": 228.25, "PBEsol": 228.2}, {"member": "bare RuAl(110)", "note": "", "r²SCAN": 227.47, "RPBE": 227.51, "PBEsol": 227.48}], "agreement": {"margin": 0.1, "all methods": {"on_each_member's_sign": {"agree": 5, "disagree": 0}, "on_each_pair's_order": {"agree": 8, "disagree": 0, "too_close_to_tell": 2}}, "RPBE against r²SCAN": {"on_each_member's_sign": {"agree": 5, "disagree": 0}, "on_each_pair's_order": {"agree": 8, "disagree": 0, "too_close_to_tell": 2}, "mean_difference": 0.006, "mean_absolute_difference_as_percent_of_the_mean_size": 0.0, "mean_absolute_difference_in_changes_between_members_as_percent_of_their_mean_size": 8.9}, "PBEsol against r²SCAN": {"on_each_member's_sign": {"agree": 5, "disagree": 0}, "on_each_pair's_order": {"agree": 8, "disagree": 0, "too_close_to_tell": 2}, "mean_difference": -0.04, "mean_absolute_difference_as_percent_of_the_mean_size": 0.0, "mean_absolute_difference_in_changes_between_members_as_percent_of_their_mean_size": 14.0}}}, {"quantity": "shift from free Mo(CO)6's Mo bonded to 6 C, in eV", "methods_and_checks": ["Plane-wave PAW DFT in VASP 6.6.1, as the difference of total energies with and without a core hole, corrected on a surface for the hole's periodic images. Each functional takes the same structure, which r²SCAN+rVV10 in our DFT code relaxed, mostly from a learned potential's proposal. Each element's binding energies are tied to one measured line, so the functionals' agreement on their size shows little, and it's their changes between members that test them. The runs have a frozen core, and on our test molecules r²SCAN's 2p shifts of Al, Si, P and S were on average 6 to 7% larger than all-electron PySCF's, by up to 0.6 eV, and some metals' were off by as large a share or more. A small shift whose initial- and final-state parts nearly cancel can be off by a larger one. A member with unlike atoms of an element gives the sort that its note names. Unless the quantity names an element, that atom can be of another element from one member to the next, as the one that binds comes first. Outside metals each face has its own zero, its vacuum level, so a change of binding energy between faces includes that of their potentials, and spectra wouldn't show it as it stands. Members can differ in their site and coverage, and their own records have the known errors."], "members": [{"member": "bare C54-TiSi₂(001)", "note": "", "r²SCAN": -2.82, "RPBE": -2.81, "PBEsol": -2.77}, {"member": "bare CoSi₂(111), ending in a Si–Co–Si trilayer", "note": "", "r²SCAN": -1.49, "RPBE": -1.57, "PBEsol": -1.55}, {"member": "bare NiSi(010), in the setting Pnma, whose b is the shortest axis", "note": "", "r²SCAN": -2.01, "RPBE": -2.05, "PBEsol": -2.0}, {"member": "bare NiAl(110)", "note": "", "r²SCAN": -1.77, "RPBE": -1.85, "PBEsol": -1.78}, {"member": "bare RuAl(110)", "note": "", "r²SCAN": -2.63, "RPBE": -2.62, "PBEsol": -2.51}], "agreement": {"margin": 0.1, "all methods": {"on_each_member's_sign": {"agree": 5, "disagree": 0}, "on_each_pair's_order": {"agree": 10, "disagree": 0}}, "RPBE against r²SCAN": {"on_each_member's_sign": {"agree": 5, "disagree": 0}, "on_each_pair's_order": {"agree": 10, "disagree": 0}, "mean_difference": -0.036, "mean_absolute_difference_as_percent_of_the_mean_size": 2.1, "mean_absolute_difference_in_changes_between_members_as_percent_of_their_mean_size": 7.7}, "PBEsol against r²SCAN": {"on_each_member's_sign": {"agree": 5, "disagree": 0}, "on_each_pair's_order": {"agree": 10, "disagree": 0}, "mean_difference": 0.022, "mean_absolute_difference_as_percent_of_the_mean_size": 2.3, "mean_absolute_difference_in_changes_between_members_as_percent_of_their_mean_size": 11.9}}}, {"quantity": "O 1s binding energy from the Fermi level, in eV", "methods_and_checks": ["Plane-wave PAW DFT in VASP 6.6.1, as the difference of total energies with and without a core hole, corrected on a surface for the hole's periodic images. Each functional takes the same structure, which r²SCAN+rVV10 in our DFT code relaxed, mostly from a learned potential's proposal. Each element's binding energies are tied to one measured line, so the functionals' agreement on their size shows little, and it's their changes between members that test them. The runs have a frozen core, and on our test molecules r²SCAN's 2p shifts of Al, Si, P and S were on average 6 to 7% larger than all-electron PySCF's, by up to 0.6 eV, and some metals' were off by as large a share or more. A small shift whose initial- and final-state parts nearly cancel can be off by a larger one. A member with unlike atoms of an element gives the sort that its note names. Unless the quantity names an element, that atom can be of another element from one member to the next, as the one that binds comes first. Outside metals each face has its own zero, its vacuum level, so a change of binding energy between faces includes that of their potentials, and spectra wouldn't show it as it stands. Members can differ in their site and coverage, and their own records have the known errors."], "members": [{"member": "bare C54-TiSi₂(001)", "note": "1s of O, bonded to 2 Si and Ti of the surface; its sort is unchecked against measurements", "r²SCAN": 531.48, "RPBE": 531.36, "PBEsol": 531.55}, {"member": "bare CoSi₂(111), ending in a Si–Co–Si trilayer", "note": "1s of O in CO, bonded to C; its sort is unchecked against measurements", "r²SCAN": 531.93, "RPBE": 531.9, "PBEsol": 532.02}, {"member": "bare NiSi(010), in the setting Pnma, whose b is the shortest axis", "note": "", "r²SCAN": 532.79, "RPBE": 532.71, "PBEsol": 532.8}, {"member": "bare NiAl(110)", "note": "1s of O in CO, bonded to C; its sort is unchecked against measurements", "r²SCAN": 532.34, "RPBE": 532.29, "PBEsol": 532.39}, {"member": "bare RuAl(110)", "note": "", "r²SCAN": 530.76, "RPBE": 530.81, "PBEsol": 530.96}], "agreement": {"margin": 0.1, "all methods": {"on_each_member's_sign": {"agree": 5, "disagree": 0}, "on_each_pair's_order": {"agree": 10, "disagree": 0}}, "RPBE against r²SCAN": {"on_each_member's_sign": {"agree": 5, "disagree": 0}, "on_each_pair's_order": {"agree": 10, "disagree": 0}, "mean_difference": -0.046, "mean_absolute_difference_as_percent_of_the_mean_size": 0.0, "mean_absolute_difference_in_changes_between_members_as_percent_of_their_mean_size": 7.9}, "PBEsol against r²SCAN": {"on_each_member's_sign": {"agree": 5, "disagree": 0}, "on_each_pair's_order": {"agree": 10, "disagree": 0}, "mean_difference": 0.084, "mean_absolute_difference_as_percent_of_the_mean_size": 0.0, "mean_absolute_difference_in_changes_between_members_as_percent_of_their_mean_size": 8.5}}}, {"quantity": "shift from free Mo(CO)6's O bonded to C, in eV", "methods_and_checks": ["Plane-wave PAW DFT in VASP 6.6.1, as the difference of total energies with and without a core hole, corrected on a surface for the hole's periodic images. Each functional takes the same structure, which r²SCAN+rVV10 in our DFT code relaxed, mostly from a learned potential's proposal. Each element's binding energies are tied to one measured line, so the functionals' agreement on their size shows little, and it's their changes between members that test them. The runs have a frozen core, and on our test molecules r²SCAN's 2p shifts of Al, Si, P and S were on average 6 to 7% larger than all-electron PySCF's, by up to 0.6 eV, and some metals' were off by as large a share or more. A small shift whose initial- and final-state parts nearly cancel can be off by a larger one. A member with unlike atoms of an element gives the sort that its note names. Unless the quantity names an element, that atom can be of another element from one member to the next, as the one that binds comes first. Outside metals each face has its own zero, its vacuum level, so a change of binding energy between faces includes that of their potentials, and spectra wouldn't show it as it stands. Members can differ in their site and coverage, and their own records have the known errors."], "members": [{"member": "bare C54-TiSi₂(001)", "note": "", "r²SCAN": -4.55, "RPBE": -4.54, "PBEsol": -4.4}, {"member": "bare CoSi₂(111), ending in a Si–Co–Si trilayer", "note": "", "r²SCAN": -2.56, "RPBE": -2.61, "PBEsol": -2.58}, {"member": "bare NiSi(010), in the setting Pnma, whose b is the shortest axis", "note": "", "r²SCAN": -2.28, "RPBE": -2.32, "PBEsol": -2.27}, {"member": "bare NiAl(110)", "note": "", "r²SCAN": -2.62, "RPBE": -2.66, "PBEsol": -2.59}, {"member": "bare RuAl(110)", "note": "", "r²SCAN": -4.28, "RPBE": -4.18, "PBEsol": -4.04}], "agreement": {"margin": 0.1, "all methods": {"on_each_member's_sign": {"agree": 5, "disagree": 0}, "on_each_pair's_order": {"agree": 9, "disagree": 0, "too_close_to_tell": 1}}, "RPBE against r²SCAN": {"on_each_member's_sign": {"agree": 5, "disagree": 0}, "on_each_pair's_order": {"agree": 9, "disagree": 0, "too_close_to_tell": 1}, "mean_difference": -0.004, "mean_absolute_difference_as_percent_of_the_mean_size": 1.5, "mean_absolute_difference_in_changes_between_members_as_percent_of_their_mean_size": 5.6}, "PBEsol against r²SCAN": {"on_each_member's_sign": {"agree": 5, "disagree": 0}, "on_each_pair's_order": {"agree": 9, "disagree": 0, "too_close_to_tell": 1}, "mean_difference": 0.082, "mean_absolute_difference_as_percent_of_the_mean_size": 2.8, "mean_absolute_difference_in_changes_between_members_as_percent_of_their_mean_size": 10.5}}}, {"quantity": "C 1s binding energy from the Fermi level, in eV", "methods_and_checks": ["Plane-wave PAW DFT in VASP 6.6.1, as the difference of total energies with and without a core hole, corrected on a surface for the hole's periodic images. Each functional takes the same structure, which r²SCAN+rVV10 in our DFT code relaxed, mostly from a learned potential's proposal. Each element's binding energies are tied to one measured line, so the functionals' agreement on their size shows little, and it's their changes between members that test them. The runs have a frozen core, and on our test molecules r²SCAN's 2p shifts of Al, Si, P and S were on average 6 to 7% larger than all-electron PySCF's, by up to 0.6 eV, and some metals' were off by as large a share or more. A small shift whose initial- and final-state parts nearly cancel can be off by a larger one. A member with unlike atoms of an element gives the sort that its note names. Unless the quantity names an element, that atom can be of another element from one member to the next, as the one that binds comes first. Outside metals each face has its own zero, its vacuum level, so a change of binding energy between faces includes that of their potentials, and spectra wouldn't show it as it stands. Members can differ in their site and coverage, and their own records have the known errors."], "members": [{"member": "bare C54-TiSi₂(001)", "note": "", "r²SCAN": 282.76, "RPBE": 282.88, "PBEsol": 283.12}, {"member": "bare CoSi₂(111), ending in a Si–Co–Si trilayer", "note": "1s of C in CO, bonded to O, and to Co of the surface; its sort is unchecked against measurements", "r²SCAN": 285.98, "RPBE": 285.83, "PBEsol": 286.04}, {"member": "bare NiSi(010), in the setting Pnma, whose b is the shortest axis", "note": "1s of C in CO, bonded to O, and to Ni of the surface; its sort is unchecked against measurements", "r²SCAN": 286.29, "RPBE": 286.1, "PBEsol": 286.33}, {"member": "bare NiAl(110)", "note": "1s of C in CO, bonded to O, and to Ni of the surface; its sort is unchecked against measurements", "r²SCAN": 286.15, "RPBE": 285.97, "PBEsol": 286.19}, {"member": "bare RuAl(110)", "note": "1s of C in CO, bonded to O, and to 2 Ru and Al of the surface; its sort is unchecked against measurements", "r²SCAN": 285.49, "RPBE": 285.43, "PBEsol": 285.63}], "agreement": {"margin": 0.1, "all methods": {"on_each_member's_sign": {"agree": 5, "disagree": 0}, "on_each_pair's_order": {"agree": 10, "disagree": 0}}, "RPBE against r²SCAN": {"on_each_member's_sign": {"agree": 5, "disagree": 0}, "on_each_pair's_order": {"agree": 10, "disagree": 0}, "mean_difference": -0.092, "mean_absolute_difference_as_percent_of_the_mean_size": 0.0, "mean_absolute_difference_in_changes_between_members_as_percent_of_their_mean_size": 9.6}, "PBEsol against r²SCAN": {"on_each_member's_sign": {"agree": 5, "disagree": 0}, "on_each_pair's_order": {"agree": 10, "disagree": 0}, "mean_difference": 0.128, "mean_absolute_difference_as_percent_of_the_mean_size": 0.0, "mean_absolute_difference_in_changes_between_members_as_percent_of_their_mean_size": 9.6}}}, {"quantity": "shift from free Mo(CO)6's C bonded to O and Mo, in eV", "methods_and_checks": ["Plane-wave PAW DFT in VASP 6.6.1, as the difference of total energies with and without a core hole, corrected on a surface for the hole's periodic images. Each functional takes the same structure, which r²SCAN+rVV10 in our DFT code relaxed, mostly from a learned potential's proposal. Each element's binding energies are tied to one measured line, so the functionals' agreement on their size shows little, and it's their changes between members that test them. The runs have a frozen core, and on our test molecules r²SCAN's 2p shifts of Al, Si, P and S were on average 6 to 7% larger than all-electron PySCF's, by up to 0.6 eV, and some metals' were off by as large a share or more. A small shift whose initial- and final-state parts nearly cancel can be off by a larger one. A member with unlike atoms of an element gives the sort that its note names. Unless the quantity names an element, that atom can be of another element from one member to the next, as the one that binds comes first. Outside metals each face has its own zero, its vacuum level, so a change of binding energy between faces includes that of their potentials, and spectra wouldn't show it as it stands. Members can differ in their site and coverage, and their own records have the known errors."], "members": [{"member": "bare C54-TiSi₂(001)", "note": "", "r²SCAN": -6.88, "RPBE": -6.51, "PBEsol": -6.44}, {"member": "bare CoSi₂(111), ending in a Si–Co–Si trilayer", "note": "", "r²SCAN": -2.12, "RPBE": -2.17, "PBEsol": -2.16}, {"member": "bare NiSi(010), in the setting Pnma, whose b is the shortest axis", "note": "", "r²SCAN": -2.39, "RPBE": -2.42, "PBEsol": -2.34}, {"member": "bare NiAl(110)", "note": "", "r²SCAN": -2.42, "RPBE": -2.47, "PBEsol": -2.4}, {"member": "bare RuAl(110)", "note": "", "r²SCAN": -3.16, "RPBE": -3.05, "PBEsol": -2.97}], "agreement": {"margin": 0.1, "all methods": {"on_each_member's_sign": {"agree": 5, "disagree": 0}, "on_each_pair's_order": {"agree": 9, "disagree": 0, "too_close_to_tell": 1}}, "RPBE against r²SCAN": {"on_each_member's_sign": {"agree": 5, "disagree": 0}, "on_each_pair's_order": {"agree": 9, "disagree": 0, "too_close_to_tell": 1}, "mean_difference": 0.07, "mean_absolute_difference_as_percent_of_the_mean_size": 3.6, "mean_absolute_difference_in_changes_between_members_as_percent_of_their_mean_size": 9.7}, "PBEsol against r²SCAN": {"on_each_member's_sign": {"agree": 5, "disagree": 0}, "on_each_pair's_order": {"agree": 9, "disagree": 0, "too_close_to_tell": 1}, "mean_difference": 0.132, "mean_absolute_difference_as_percent_of_the_mean_size": 4.4, "mean_absolute_difference_in_changes_between_members_as_percent_of_their_mean_size": 11.0}}}, {"quantity": "shift from the substrate's own line, of a surface atom that the species has changed, in eV", "methods_and_checks": ["Plane-wave PAW DFT in VASP 6.6.1, as the difference of total energies with and without a core hole, corrected on a surface for the hole's periodic images. Each functional takes the same structure, which r²SCAN+rVV10 in our DFT code relaxed, mostly from a learned potential's proposal. Each element's binding energies are tied to one measured line, so the functionals' agreement on their size shows little, and it's their changes between members that test them. The runs have a frozen core, and on our test molecules r²SCAN's 2p shifts of Al, Si, P and S were on average 6 to 7% larger than all-electron PySCF's, by up to 0.6 eV, and some metals' were off by as large a share or more. A small shift whose initial- and final-state parts nearly cancel can be off by a larger one. A member with unlike atoms of an element gives the sort that its note names. Unless the quantity names an element, that atom can be of another element from one member to the next, as the one that binds comes first. Outside metals each face has its own zero, its vacuum level, so a change of binding energy between faces includes that of their potentials, and spectra wouldn't show it as it stands. Members can differ in their site and coverage, and their own records have the known errors."], "members": [{"member": "bare C54-TiSi₂(001)", "note": "2p3/2 of surface Ti bonded to 6 Si, and to O of the species; its sort is unchecked against measurements", "r²SCAN": 0.42, "RPBE": 0.41, "PBEsol": 0.42}, {"member": "bare CoSi₂(111), ending in a Si–Co–Si trilayer", "note": "2p3/2 of surface Co bonded to 7 Si, and to C of the species; its sort is unchecked against measurements", "r²SCAN": 0.54, "RPBE": 0.5, "PBEsol": 0.5}, {"member": "bare NiSi(010), in the setting Pnma, whose b is the shortest axis", "note": "2p3/2 of surface Ni bonded to 5 Si, and to C of the species; its sort is unchecked against measurements", "r²SCAN": -0.26, "RPBE": -0.22, "PBEsol": -0.2}, {"member": "bare NiAl(110)", "note": "2p3/2 of surface Ni bonded to 6 Al and 4 Ni, and to C of the species; its sort is unchecked against measurements", "r²SCAN": 0.88, "RPBE": 0.83, "PBEsol": 0.81}, {"member": "bare RuAl(110)", "note": "3d5/2 of surface Ru bonded to 6 Al and 4 Ru, and to 2 C of the species; its sort is unchecked against measurements", "r²SCAN": 0.45, "RPBE": 0.43, "PBEsol": 0.43}], "agreement": {"margin": 0.1, "all methods": {"on_each_member's_sign": {"agree": 5, "disagree": 0}, "on_each_pair's_order": {"agree": 7, "disagree": 0, "too_close_to_tell": 3}}, "RPBE against r²SCAN": {"on_each_member's_sign": {"agree": 5, "disagree": 0}, "on_each_pair's_order": {"agree": 7, "disagree": 0, "too_close_to_tell": 3}, "mean_difference": -0.016, "mean_absolute_difference_as_percent_of_the_mean_size": 6.3, "mean_absolute_difference_in_changes_between_members_as_percent_of_their_mean_size": 8.8}, "PBEsol against r²SCAN": {"on_each_member's_sign": {"agree": 5, "disagree": 0}, "on_each_pair's_order": {"agree": 7, "disagree": 0, "too_close_to_tell": 3}, "mean_difference": -0.014, "mean_absolute_difference_as_percent_of_the_mean_size": 7.5, "mean_absolute_difference_in_changes_between_members_as_percent_of_their_mean_size": 12.5}}}]}